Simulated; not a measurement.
{"step": "HCl* → Cl* + H*", "face": "C54-TiSi₂(131)", "about": "Part of a network of reactions for the thermal atomic layer deposition of TiSi2 on itself. The slab was cut from the crystal at rev-vdW-DF2's lattice (a = 4.805, b = 8.267, c = 8.541 Å), and is 7.5 Å thick, with its lowest 50% of atoms held and Si and Ti outermost. In rev-vdW-DF2 its surface energy is 10% above that of the lowest face that was tried, (111), at chemical potentials midway between those of the film's equilibria with its two neighbouring solids. In rev-vdW-DF2's tests of this slab with Cl, CO and an adatom, a finer k-mesh than the energies' moved an energy of adsorption by up to 0.01 eV (0.8%), a wider cell (where the site was the same) by 0.008 eV (0.5%), and more held layers by 0.01 eV (0.7%), where the percentages are of those energies' mean size. By rev-vdW-DF2's static energies this ending would take up more Si even at the film's Si-poor limit, so a lone fragment here binds to a face that would probably be partly covered. The film is taken to be this form of the crystal, though it may grow in another, or be amorphous.", "method": "Plane-wave PAW DFT in our DFT code. rev-vdW-DF2 made the structures and vibrations, from starts that learned potentials proposed, and r²SCAN+rVV10, optB88-vdW and RPBE are single points on those structures. optB88-vdW is close kin to rev-vdW-DF2, so their agreement shows little, and RPBE has no dispersion, so it binds large fragments too weakly. A star marks what is adsorbed. Each fragment is alone in its cell on a clean face, where a film that grows is crowded and rough. Energies are electronic, with no zero-point energy unless they say so. The slab is Ti24Si48, with its lowest 36 atoms held, in a cell of 1.11 nm² by 22.5 Å, with a dipole correction. Its k-mesh is 2×2 shifted for structures and 3×3 shifted for energies, which are extrapolated from a Gaussian smearing of 0.2 eV. Each energy had a search for lower electronic states. rev-vdW-DF2's also tested for a magnet, and the other methods have spin only where it found one. Wavenumbers are with the slab held still, so by the reduced mass the stretch of a bond to one of its atoms is too low, by up to about half where that atom is much the lighter. Reactants and products are each at their lowest found, and apart, from runs that aren't among those timed here. Free molecules and solids were relaxed in rev-vdW-DF2 too, in cells and meshes of their own, and each method has one cutoff for them and the slab. Atoms count as bonded within 1.22 times the sum of their covalent radii plus 0.1 Å, and hollows of different stacking aren't told apart.", "search": "The learned potential PET-MAD began 18 scans and 40 guesses with the bonds half made, and refined the lowest. DFT tried 1 of the lowest paths, and a lower one may exist. Moves between sites and conformers are taken to be faster than the step. One calculator jumped between all these structures, which is the likely cause of any warning on its trajectory's energy.", "known_errors": ["Against 15 barriers of small molecules on Ru, Rh, Ir and NiAl, derived from measurements (three are those of functionals that match molecular beams, one of them RPBE), the mean absolute error was 0.41 eV (46% of the mean size) in rev-vdW-DF2, 0.50 (55%) in r²SCAN+rVV10, 0.35 (39%) in optB88-vdW and 0.16 (18%) in RPBE. On average rev-vdW-DF2 put the 7 from the gas 0.56 eV (77%) too low, the 5 splittings on the surface 0.29 eV (31%) too low and the 3 recombinations 0.28 eV (22%) too high. In rev-vdW-DF2, 29 differences between them of over 0.2 eV (0.87 on average) were 58% off, and 86% had the right sign. So rev-vdW-DF2 missed our pass mark (0.2 eV and 25%, with differences under 50% off and 85% right in sign). RPBE met it. Trends between faces are barely tested. No measured case had a halogen, a precursor or a large ligand, or was on Mo or a silicide.", "A random 162 steps were searched again on PET-MAD alone, about three times as hard and from another seed. In rev-vdW-DF2 its top was over 0.1 eV lower (about 14% of a typical barrier) in 24, and that much higher in 11. Only 10 of the lower ones were converged saddles that lead to the products, and those were at most 0.5 eV lower.", "As a test of the program alone, VASP made r²SCAN+rVV10 single points on the same structures for 1099 steps of smaller fragments without spin. Its barriers differed from our DFT code's by a mean 0.004 eV (0.6% of their mean size), and by at most 0.03."], "outcome": "On the lowest proposed path DFT found no saddle, and its start relaxed straight to the products. The top is no stationary point: DFT relaxed it with its reacting coordinates held where PET-MAD's path was highest, and with springs on any other bond within the adsorbate that was about to part. Its distances from the slab were held too, as a first relaxation slid away from that point or was otherwise unsound.", "top_above_the_free_molecule_eV": {"rev-vdW-DF2": -0.15, "r²SCAN+rVV10": -0.16, "optB88-vdW": -0.16, "RPBE": 0.27, "range": "0.43 eV, 232% of their mean size (0.01 eV without RPBE)", "signs": "differ, but only by RPBE's"}, "rates": {"about": "By transition-state theory, at kT/h over the highest in free energy of the top and the two sides, with no tunnelling, diffusion or count of equivalent paths. Where two fragments meet, a constant is per site, and is to be multiplied by both coverages. The adsorbate's atoms vibrate harmonically on a rigid slab, with imaginary modes and those under 50 cm⁻¹ raised to that, which understates the entropy of what is loosely bound.", "°C": [200, 300, 400], "backward": {"rev-vdW-DF2_zero_point_change_to_the_top_eV": -0.01, "rev-vdW-DF2_prefactor_over_the_top_at_300_°C_per_s": "9.6e+13", "log10_rate_constant_per_s": {"rev-vdW-DF2": [-8.4, -4.4, -1.6], "r²SCAN+rVV10": [-9.1, -5.0, -2.1], "optB88-vdW": [-9.2, -5.0, -2.1], "RPBE": [-7.7, -3.8, -1.1], "range": [1.5, 1.2, 1.0], "range_without_RPBE": [0.8, 0.6, 0.5]}}}, "in_rev-vdW-DF2": {"apart": {"Cl*": "Cl to 1 Ti", "H*": "H to 2 Ti"}, "along_the_path": {"top": {"eV_against_the_top_on_the_structures_mesh": 0.0, "parting_Cl1–H2_Å": 1.3, "bonded": "Cl to 1 Ti"}, "after": {"eV_against_the_top_on_the_structures_mesh": -2.11, "parting_Cl1–H2_Å": 3.36, "bonded": "Cl to 1 Ti; H to 1 Si and 1 Ti"}}, "at_the_top": {"bonds_to_the_slab_Å": {"Cl1–Ti(s)": [2.85]}, "own_bonds_Å": {"Cl1–H2": 1.3}, "bader_charge_e": -0.06, "bader_charges_e": {"Cl1": -0.34, "H2": 0.27}, "work_function_eV": {"clean": 4.38, "with_it": 4.15}, "d_band_centre_of_the_bonded_atoms_when_clean_eV": 1.23, "largest_move_of_a_slab_atom_Å": 0.12, "wavenumbers_cm-1": "210i 63i 58 93 111 2663", "structure_Å": "Cl1 0.00 0.00 2.34; H2 0.91 0.92 2.44; Ti(s) 0.00 0.02 -0.51"}}, "notes": ["HCl* has no energy, as it relaxed to Cl* + H*.", "No barrier was sought between the gas and its adsorbed state."], "run_times": ["a search for a fragment's poses with the learned potential PET-MAD (74 atoms): 182 s on 16 vCPUs (AMD EPYC).", "a search for a step's saddles with the learned potential PET-MAD (74 atoms): 783 s on 16 vCPUs (Intel Xeon).", "rev-vdW-DF2 search for a saddle and its ends in our DFT code, with the learned potential PET-MAD choosing the steps (74 atoms): 315 s on 16 vCPUs (AMD EPYC).", "rev-vdW-DF2 relaxation of a slab in our DFT code (72 atoms): 31 s on 16 vCPUs (AMD EPYC).", "rev-vdW-DF2 single point on a slab in our DFT code, with a search for lower electronic states, 3 runs (72 to 74 atoms): 17 to 455 s each on 16 vCPUs (AMD EPYC, Intel Xeon).", "r²SCAN+rVV10 single point on a slab in our DFT code, with a search for lower electronic states, 2 runs (72 to 74 atoms): 97 to 210 s each on 16 vCPUs (AMD EPYC, Intel Xeon).", "optB88-vdW single point on a slab in our DFT code, with a search for lower electronic states, 2 runs (72 to 74 atoms): 41 s each on 16 vCPUs (AMD EPYC, Intel Xeon).", "RPBE single point on a slab in our DFT code, with a search for lower electronic states, 2 runs (72 to 74 atoms): 33 to 38 s each on 16 vCPUs (Intel Xeon).", "rev-vdW-DF2 relaxation of a held top in our DFT code, with the learned potential PET-MAD choosing the steps (74 atoms): 74 s on 16 vCPUs (Intel Xeon).", "rev-vdW-DF2 force constants of an adsorbate by finite differences in our DFT code (74 atoms): 344 s on 16 vCPUs (Intel Xeon)."]}